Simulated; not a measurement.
{"series": "the step X–Cl + H₂O → X–OH + HCl (X is the site's own atom), at the dangling bonds in a stack of SiO₂ on strained Si₀.₇₅Ge₀.₂₅(001)", "what_changes": "the site", "about": "These values are gathered from the members' own records, and the series may have further members that aren't given here. A pair of members is compared in the methods that have both. The methods disagree on it if two put it in opposite orders, each by more than any stated margin, and it's otherwise too close to tell if one is within that margin. Signs are counted likewise. A percentage is null where the mean size is within the margin. Agreement between methods doesn't show that they're right.", "quantities": [{"quantity": "the barrier from the start, in eV", "methods_and_checks": ["Plane-wave PAW DFT, with waves that fade out about a cutoff of 510 eV and end at 561, the one k-point (¼, ¼, ¼) and 0.01 eV of Gaussian smearing. A learned potential proposed each route, and r²SCAN and HSE06 each relaxed its ends and its elastic band, unless a member's note says otherwise. The other hybrids are single points on HSE06's path, and the other functionals on r²SCAN's. Each member has its own lowest route, so the partner atoms can differ, as well as what the series changes. A route has a start and an end. Each is this route's own local minimum, with the reactants or the products side by side, and their lowest form can lie well under it. A site alone was relaxed once from the clean stack's structure, with no search for lower forms. Against 10 measured activation energies of H₂'s reaction with dangling bonds and of the H's loss, with zero-point terms, HSE06 was 0.35 eV off on average (16% of their size). That missed our marks, but beat predicting no change between like cases. The others' mean misses were: HISS 0.36 eV (17%), r²SCAN 0.39 eV (18%). At the Si and Ge of a channel, its barriers counted from H₂ in the gas were on average 0.33 eV too low (21%), and its energies to free an H atom 0.48 eV too high (18%). Some of the measured barriers count from H₂ dissolved in the oxide, which could move that first error by 0.1 eV (6%) either way. Those are all in Si, SiGe, SiC or SiO₂, and no other material's, passivant's or step's energy was checked. On SiO₂ on strained Si₀.₇₅Ge₀.₂₅(001): The disorder of so small a cell leaves a built-in field of about 0.5 V/nm in the film, in HSE06, which shifts its levels with depth. The alloy's order has two planes of pure Si and two of half Ge in turn, which a trend with depth will follow. The three planes beside interface 2 have no Ge."], "members": [{"member": "a dangling bond on Si, backed by three O, at H113, 3.6 Å into the amorphous SiO₂ from interface 2, strained Si₀.₇₅Ge₀.₂₅(001) under SiO₂", "note": "In r²SCAN another route's start, with the reactants placed otherwise, lies 0.06 eV under this one's, so the barrier from there is that much higher.", "HSE06": 1.1, "HISS": 1.21, "r²SCAN": 1.14, "r²SCAN+rVV10": 1.13, "RPBE": 1.0}, {"member": "a dangling bond on Si, backed by two Si and one Ge (a centre of the Pb family), at H106, 0.9 Å into the Si₀.₇₅Ge₀.₂₅ from interface 1, strained Si₀.₇₅Ge₀.₂₅(001) under SiO₂", "HSE06": 0.66, "HISS": 0.72, "r²SCAN": 0.67, "r²SCAN+rVV10": 0.67, "RPBE": 0.63}, {"member": "a dangling bond on Si, backed by two Si and one Ge (a model of the Pb1 centre), at H109, 1.0 Å into the Si₀.₇₅Ge₀.₂₅ from interface 1, strained Si₀.₇₅Ge₀.₂₅(001) under SiO₂", "note": "In r²SCAN the program warned that an end may lie above its minimum, which would make the barrier from it too low.", "HSE06": 1.24, "HISS": 1.3, "r²SCAN": 1.18, "r²SCAN+rVV10": 1.14, "RPBE": 1.42}], "agreement": {"margin": 0.05, "all methods": {"on_each_member's_sign": {"agree": 3, "disagree": 0}, "on_each_pair's_order": {"agree": 2, "disagree": 0, "too_close_to_tell": 1}}, "HISS against HSE06": {"on_each_member's_sign": {"agree": 3, "disagree": 0}, "on_each_pair's_order": {"agree": 3, "disagree": 0}, "mean_difference": 0.0767, "mean_absolute_difference_as_percent_of_the_mean_size": 7.7, "mean_absolute_difference_in_changes_between_members_as_percent_of_their_mean_size": 8.6}, "r²SCAN against HSE06": {"on_each_member's_sign": {"agree": 3, "disagree": 0}, "on_each_pair's_order": {"agree": 2, "disagree": 0, "too_close_to_tell": 1}, "mean_difference": -0.00333, "mean_absolute_difference_as_percent_of_the_mean_size": 3.7, "mean_absolute_difference_in_changes_between_members_as_percent_of_their_mean_size": 17.2}, "r²SCAN+rVV10 against HSE06": {"on_each_member's_sign": {"agree": 3, "disagree": 0}, "on_each_pair's_order": {"agree": 2, "disagree": 0, "too_close_to_tell": 1}, "mean_difference": -0.02, "mean_absolute_difference_as_percent_of_the_mean_size": 4.7, "mean_absolute_difference_in_changes_between_members_as_percent_of_their_mean_size": 22.4}, "RPBE against HSE06": {"on_each_member's_sign": {"agree": 3, "disagree": 0}, "on_each_pair's_order": {"agree": 3, "disagree": 0}, "mean_difference": 0.0167, "mean_absolute_difference_as_percent_of_the_mean_size": 10.3, "mean_absolute_difference_in_changes_between_members_as_percent_of_their_mean_size": 48.3}}}, {"quantity": "the reverse barrier, in eV", "methods_and_checks": ["Plane-wave PAW DFT, with waves that fade out about a cutoff of 510 eV and end at 561, the one k-point (¼, ¼, ¼) and 0.01 eV of Gaussian smearing. A learned potential proposed each route, and r²SCAN and HSE06 each relaxed its ends and its elastic band, unless a member's note says otherwise. The other hybrids are single points on HSE06's path, and the other functionals on r²SCAN's. Each member has its own lowest route, so the partner atoms can differ, as well as what the series changes. A route has a start and an end. Each is this route's own local minimum, with the reactants or the products side by side, and their lowest form can lie well under it. A site alone was relaxed once from the clean stack's structure, with no search for lower forms. Against 10 measured activation energies of H₂'s reaction with dangling bonds and of the H's loss, with zero-point terms, HSE06 was 0.35 eV off on average (16% of their size). That missed our marks, but beat predicting no change between like cases. The others' mean misses were: HISS 0.36 eV (17%), r²SCAN 0.39 eV (18%). At the Si and Ge of a channel, its barriers counted from H₂ in the gas were on average 0.33 eV too low (21%), and its energies to free an H atom 0.48 eV too high (18%). Some of the measured barriers count from H₂ dissolved in the oxide, which could move that first error by 0.1 eV (6%) either way. Those are all in Si, SiGe, SiC or SiO₂, and no other material's, passivant's or step's energy was checked. On SiO₂ on strained Si₀.₇₅Ge₀.₂₅(001): The disorder of so small a cell leaves a built-in field of about 0.5 V/nm in the film, in HSE06, which shifts its levels with depth. The alloy's order has two planes of pure Si and two of half Ge in turn, which a trend with depth will follow. The three planes beside interface 2 have no Ge."], "members": [{"member": "a dangling bond on Si, backed by three O, at H113, 3.6 Å into the amorphous SiO₂ from interface 2, strained Si₀.₇₅Ge₀.₂₅(001) under SiO₂", "note": "In r²SCAN another route's start, with the reactants placed otherwise, lies 0.06 eV under this one's, so the barrier from there is that much higher.", "HSE06": 1.34, "HISS": 1.45, "r²SCAN": 1.33, "r²SCAN+rVV10": 1.3, "RPBE": 1.25}, {"member": "a dangling bond on Si, backed by two Si and one Ge (a centre of the Pb family), at H106, 0.9 Å into the Si₀.₇₅Ge₀.₂₅ from interface 1, strained Si₀.₇₅Ge₀.₂₅(001) under SiO₂", "HSE06": 0.19, "HISS": 0.27, "r²SCAN": 0.2, "r²SCAN+rVV10": 0.18, "RPBE": 0.12}, {"member": "a dangling bond on Si, backed by two Si and one Ge (a model of the Pb1 centre), at H109, 1.0 Å into the Si₀.₇₅Ge₀.₂₅ from interface 1, strained Si₀.₇₅Ge₀.₂₅(001) under SiO₂", "note": "In r²SCAN the program warned that an end may lie above its minimum, which would make the barrier from it too low.", "HSE06": 0.67, "HISS": 0.76, "r²SCAN": 0.67, "r²SCAN+rVV10": 0.65, "RPBE": 0.71}], "agreement": {"margin": 0.05, "all methods": {"on_each_member's_sign": {"agree": 3, "disagree": 0}, "on_each_pair's_order": {"agree": 3, "disagree": 0}}, "HISS against HSE06": {"on_each_member's_sign": {"agree": 3, "disagree": 0}, "on_each_pair's_order": {"agree": 3, "disagree": 0}, "mean_difference": 0.0933, "mean_absolute_difference_as_percent_of_the_mean_size": 12.7, "mean_absolute_difference_in_changes_between_members_as_percent_of_their_mean_size": 2.6}, "r²SCAN against HSE06": {"on_each_member's_sign": {"agree": 3, "disagree": 0}, "on_each_pair's_order": {"agree": 3, "disagree": 0}, "mean_difference": 0.0, "mean_absolute_difference_as_percent_of_the_mean_size": 0.9, "mean_absolute_difference_in_changes_between_members_as_percent_of_their_mean_size": 1.7}, "r²SCAN+rVV10 against HSE06": {"on_each_member's_sign": {"agree": 3, "disagree": 0}, "on_each_pair's_order": {"agree": 3, "disagree": 0}, "mean_difference": -0.0233, "mean_absolute_difference_as_percent_of_the_mean_size": 3.2, "mean_absolute_difference_in_changes_between_members_as_percent_of_their_mean_size": 2.6}, "RPBE against HSE06": {"on_each_member's_sign": {"agree": 3, "disagree": 0}, "on_each_pair's_order": {"agree": 3, "disagree": 0}, "mean_difference": -0.04, "mean_absolute_difference_as_percent_of_the_mean_size": 9.1, "mean_absolute_difference_in_changes_between_members_as_percent_of_their_mean_size": 11.3}}}, {"quantity": "the reaction energy, in eV", "methods_and_checks": ["Plane-wave PAW DFT, with waves that fade out about a cutoff of 510 eV and end at 561, the one k-point (¼, ¼, ¼) and 0.01 eV of Gaussian smearing. A learned potential proposed each route, and r²SCAN and HSE06 each relaxed its ends and its elastic band, unless a member's note says otherwise. The other hybrids are single points on HSE06's path, and the other functionals on r²SCAN's. Each member has its own lowest route, so the partner atoms can differ, as well as what the series changes. A route has a start and an end. Each is this route's own local minimum, with the reactants or the products side by side, and their lowest form can lie well under it. A site alone was relaxed once from the clean stack's structure, with no search for lower forms. Against 10 measured activation energies of H₂'s reaction with dangling bonds and of the H's loss, with zero-point terms, HSE06 was 0.35 eV off on average (16% of their size). That missed our marks, but beat predicting no change between like cases. The others' mean misses were: HISS 0.36 eV (17%), r²SCAN 0.39 eV (18%). At the Si and Ge of a channel, its barriers counted from H₂ in the gas were on average 0.33 eV too low (21%), and its energies to free an H atom 0.48 eV too high (18%). Some of the measured barriers count from H₂ dissolved in the oxide, which could move that first error by 0.1 eV (6%) either way. Those are all in Si, SiGe, SiC or SiO₂, and no other material's, passivant's or step's energy was checked. On SiO₂ on strained Si₀.₇₅Ge₀.₂₅(001): The disorder of so small a cell leaves a built-in field of about 0.5 V/nm in the film, in HSE06, which shifts its levels with depth. The alloy's order has two planes of pure Si and two of half Ge in turn, which a trend with depth will follow. The three planes beside interface 2 have no Ge."], "members": [{"member": "a dangling bond on Si, backed by three O, at H113, 3.6 Å into the amorphous SiO₂ from interface 2, strained Si₀.₇₅Ge₀.₂₅(001) under SiO₂", "note": "In r²SCAN another route's start, with the reactants placed otherwise, lies 0.06 eV under this one's, so the barrier from there is that much higher.", "HSE06": -0.24, "HISS": -0.24, "r²SCAN": -0.19, "r²SCAN+rVV10": -0.17, "RPBE": -0.25}, {"member": "a dangling bond on Si, backed by two Si and one Ge (a centre of the Pb family), at H106, 0.9 Å into the Si₀.₇₅Ge₀.₂₅ from interface 1, strained Si₀.₇₅Ge₀.₂₅(001) under SiO₂", "HSE06": 0.47, "HISS": 0.45, "r²SCAN": 0.48, "r²SCAN+rVV10": 0.49, "RPBE": 0.51}, {"member": "a dangling bond on Si, backed by two Si and one Ge (a model of the Pb1 centre), at H109, 1.0 Å into the Si₀.₇₅Ge₀.₂₅ from interface 1, strained Si₀.₇₅Ge₀.₂₅(001) under SiO₂", "note": "In r²SCAN the program warned that an end may lie above its minimum, which would make the barrier from it too low.", "HSE06": 0.57, "HISS": 0.55, "r²SCAN": 0.51, "r²SCAN+rVV10": 0.49, "RPBE": 0.71}], "agreement": {"margin": 0.05, "all methods": {"on_each_member's_sign": {"agree": 3, "disagree": 0}, "on_each_pair's_order": {"agree": 2, "disagree": 0, "too_close_to_tell": 1}}, "HISS against HSE06": {"on_each_member's_sign": {"agree": 3, "disagree": 0}, "on_each_pair's_order": {"agree": 3, "disagree": 0}, "mean_difference": -0.0133, "mean_absolute_difference_as_percent_of_the_mean_size": 3.1, "mean_absolute_difference_in_changes_between_members_as_percent_of_their_mean_size": 2.5}, "r²SCAN against HSE06": {"on_each_member's_sign": {"agree": 3, "disagree": 0}, "on_each_pair's_order": {"agree": 2, "disagree": 0, "too_close_to_tell": 1}, "mean_difference": 0.0, "mean_absolute_difference_as_percent_of_the_mean_size": 9.4, "mean_absolute_difference_in_changes_between_members_as_percent_of_their_mean_size": 13.6}, "r²SCAN+rVV10 against HSE06": {"on_each_member's_sign": {"agree": 3, "disagree": 0}, "on_each_pair's_order": {"agree": 2, "disagree": 0, "too_close_to_tell": 1}, "mean_difference": 0.00333, "mean_absolute_difference_as_percent_of_the_mean_size": 13.3, "mean_absolute_difference_in_changes_between_members_as_percent_of_their_mean_size": 18.5}, "RPBE against HSE06": {"on_each_member's_sign": {"agree": 3, "disagree": 0}, "on_each_pair's_order": {"agree": 3, "disagree": 0}, "mean_difference": 0.0567, "mean_absolute_difference_as_percent_of_the_mean_size": 14.8, "mean_absolute_difference_in_changes_between_members_as_percent_of_their_mean_size": 18.5}}}, {"quantity": "the top's height over the separated reactants, with the site neutral, any molecule in the gas and any carrier at the band edge of Si₀.₇₅Ge₀.₂₅, in eV", "methods_and_checks": ["Plane-wave PAW DFT, with waves that fade out about a cutoff of 510 eV and end at 561, the one k-point (¼, ¼, ¼) and 0.01 eV of Gaussian smearing. A learned potential proposed each route, and r²SCAN and HSE06 each relaxed its ends and its elastic band, unless a member's note says otherwise. The other hybrids are single points on HSE06's path, and the other functionals on r²SCAN's. Each member has its own lowest route, so the partner atoms can differ, as well as what the series changes. A route has a start and an end. Each is this route's own local minimum, with the reactants or the products side by side, and their lowest form can lie well under it. A site alone was relaxed once from the clean stack's structure, with no search for lower forms. Against 10 measured activation energies of H₂'s reaction with dangling bonds and of the H's loss, with zero-point terms, HSE06 was 0.35 eV off on average (16% of their size). That missed our marks, but beat predicting no change between like cases. The others' mean misses were: HISS 0.36 eV (17%), r²SCAN 0.39 eV (18%). At the Si and Ge of a channel, its barriers counted from H₂ in the gas were on average 0.33 eV too low (21%), and its energies to free an H atom 0.48 eV too high (18%). Some of the measured barriers count from H₂ dissolved in the oxide, which could move that first error by 0.1 eV (6%) either way. Those are all in Si, SiGe, SiC or SiO₂, and no other material's, passivant's or step's energy was checked. On SiO₂ on strained Si₀.₇₅Ge₀.₂₅(001): The disorder of so small a cell leaves a built-in field of about 0.5 V/nm in the film, in HSE06, which shifts its levels with depth. The alloy's order has two planes of pure Si and two of half Ge in turn, which a trend with depth will follow. The three planes beside interface 2 have no Ge."], "members": [{"member": "a dangling bond on Si, backed by three O, at H113, 3.6 Å into the amorphous SiO₂ from interface 2, strained Si₀.₇₅Ge₀.₂₅(001) under SiO₂", "note": "In r²SCAN another route's start, with the reactants placed otherwise, lies 0.06 eV under this one's, so the barrier from there is that much higher.", "HSE06": 1.21, "HISS": 1.22, "r²SCAN": 1.0, "r²SCAN+rVV10": 0.79, "RPBE": 1.58}, {"member": "a dangling bond on Si, backed by two Si and one Ge (a centre of the Pb family), at H106, 0.9 Å into the Si₀.₇₅Ge₀.₂₅ from interface 1, strained Si₀.₇₅Ge₀.₂₅(001) under SiO₂", "HSE06": 1.0, "HISS": 1.0, "r²SCAN": 0.76, "r²SCAN+rVV10": 0.53, "RPBE": 1.47}, {"member": "a dangling bond on Si, backed by two Si and one Ge (a model of the Pb1 centre), at H109, 1.0 Å into the Si₀.₇₅Ge₀.₂₅ from interface 1, strained Si₀.₇₅Ge₀.₂₅(001) under SiO₂", "note": "In r²SCAN the program warned that an end may lie above its minimum, which would make the barrier from it too low.", "HSE06": 1.11, "HISS": 1.13, "r²SCAN": 0.84, "r²SCAN+rVV10": 0.61, "RPBE": 1.56}], "agreement": {"margin": 0.05, "all methods": {"on_each_member's_sign": {"agree": 3, "disagree": 0}, "on_each_pair's_order": {"agree": 2, "disagree": 0, "too_close_to_tell": 1}}, "HISS against HSE06": {"on_each_member's_sign": {"agree": 3, "disagree": 0}, "on_each_pair's_order": {"agree": 3, "disagree": 0}, "mean_difference": 0.01, "mean_absolute_difference_as_percent_of_the_mean_size": 0.9, "mean_absolute_difference_in_changes_between_members_as_percent_of_their_mean_size": 9.5}, "r²SCAN against HSE06": {"on_each_member's_sign": {"agree": 3, "disagree": 0}, "on_each_pair's_order": {"agree": 3, "disagree": 0}, "mean_difference": -0.24, "mean_absolute_difference_as_percent_of_the_mean_size": 21.7, "mean_absolute_difference_in_changes_between_members_as_percent_of_their_mean_size": 28.6}, "r²SCAN+rVV10 against HSE06": {"on_each_member's_sign": {"agree": 3, "disagree": 0}, "on_each_pair's_order": {"agree": 3, "disagree": 0}, "mean_difference": -0.463, "mean_absolute_difference_as_percent_of_the_mean_size": 41.9, "mean_absolute_difference_in_changes_between_members_as_percent_of_their_mean_size": 38.1}, "RPBE against HSE06": {"on_each_member's_sign": {"agree": 3, "disagree": 0}, "on_each_pair's_order": {"agree": 2, "disagree": 0, "too_close_to_tell": 1}, "mean_difference": 0.43, "mean_absolute_difference_as_percent_of_the_mean_size": 38.9, "mean_absolute_difference_in_changes_between_members_as_percent_of_their_mean_size": 47.6}}}]}